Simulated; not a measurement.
{"step": "Al(C2H5)3* → Al(C2H5)2* + C2H5*", "face": "IrAl(110)", "about": "Part of a network of reactions for the thermal atomic layer deposition of IrAl on itself. The slab was cut from the crystal at rev-vdW-DF2's lattice (a = 3.006 Å), and is 6.5 Å thick, with its lowest 50% of atoms held and Al and Ir outermost. In rev-vdW-DF2 it had the lowest surface energy, by only 1 to 3%, of 8 endings of 5 low-index faces that aren't polar, each in its smallest cell, at chemical potentials midway between those of the film's equilibria with its two neighbouring solids. In rev-vdW-DF2's tests of this slab with Cl, CO and an adatom, a finer k-mesh than the energies' moved an energy of adsorption by up to 0.04 eV (2.2%), a wider cell (where the site was the same) by 0.02 eV (1.0%), and more held layers by 0.08 eV (4.1%), where the percentages are of those energies' mean size.", "method": "Plane-wave PAW DFT in our DFT code. rev-vdW-DF2 made the structures and vibrations, from starts that learned potentials proposed, and r²SCAN+rVV10, optB88-vdW and RPBE are single points on those structures. optB88-vdW is close kin to rev-vdW-DF2, so their agreement shows little, and RPBE has no dispersion, so it binds large fragments too weakly. A star marks what is adsorbed. Each fragment is alone in its cell on a clean face, where a film that grows is crowded and rough. Energies are electronic, with no zero-point energy unless they say so. The slab is Al32Ir32, with its lowest 32 atoms held, in a cell of 1.02 nm² by 25 Å, with a dipole correction. Its k-mesh is 2×2 shifted for structures and 3×3 for energies, which are extrapolated from a Gaussian smearing of 0.2 eV. Each energy had a search for lower electronic states. rev-vdW-DF2's also tested for a magnet, and the other methods have spin only where it found one. Wavenumbers are with the slab held still, so by the reduced mass the stretch of a bond to one of its atoms is too low, by up to about half where that atom is much the lighter. Reactants and products are each at their lowest found, and apart, from runs that aren't among those timed here. For a metal complex that any cycle doses, a whole silane, H2, O2, O3 and N2O, that is only among the forms in which it lands from the gas. Free molecules and solids were relaxed in rev-vdW-DF2 too, in cells and meshes of their own, and each method has one cutoff for them and the slab. Atoms count as bonded within 1.22 times the sum of their covalent radii plus 0.1 Å, and hollows of different stacking aren't told apart.", "search": "The learned potential PET-MAD began 18 scans and 40 guesses with the bonds half made, and refined the lowest, which it also tried at 24 other places. Another learned potential climbed from 32 copies of the lowest tops. DFT tried 3 of the lowest paths, and a lower one may exist. Moves between sites and conformers are taken to be faster than the step. One calculator jumped between all these structures, which is the likely cause of any warning on its trajectory's energy.", "known_errors": ["Against 15 barriers of small molecules on Ru, Rh, Ir and NiAl, derived from measurements (three are those of functionals that match molecular beams, one of them RPBE), the mean absolute error was 0.41 eV (46% of the mean size) in rev-vdW-DF2, 0.50 (55%) in r²SCAN+rVV10, 0.35 (39%) in optB88-vdW and 0.16 (18%) in RPBE. On average rev-vdW-DF2 put the 7 from the gas 0.56 eV (77%) too low, the 5 splittings on the surface 0.29 eV (31%) too low and the 3 recombinations 0.28 eV (22%) too high. In rev-vdW-DF2, 29 differences between them of over 0.2 eV (0.87 on average) were 58% off, and 86% had the right sign. So rev-vdW-DF2 missed our pass mark (0.2 eV and 25%, with differences under 50% off and 85% right in sign). RPBE met it. Trends between faces are barely tested. No measured case had a halogen, a precursor or a large ligand, or was on Mo or a silicide.", "In all 26 whole reactions that were checked against tabulated enthalpies (of metal halides, carbonyls and RuO₄), all four methods put the way from the gaseous precursor to the film too far uphill, by a mean 1.6 to 1.9 eV a molecule (47% to 57% of the mean size). Their spread doesn't show this error, and how it's shared among the steps is unknown.", "A random 162 steps were searched again on PET-MAD alone, about three times as hard and from another seed. In rev-vdW-DF2 its top was over 0.1 eV lower (about 14% of a typical barrier) in 24, and that much higher in 11. Only 10 of the lower ones were converged saddles that lead to the products, and those were at most 0.5 eV lower.", "As a test of the program alone, VASP made r²SCAN+rVV10 single points on the same structures for 1099 steps of smaller fragments without spin. Its barriers differed from our DFT code's by a mean 0.004 eV (0.6% of their mean size), and by at most 0.03."], "outcome": "On the lowest proposed path DFT found no saddle, and its start relaxed straight to the products. The top is no stationary point: DFT relaxed it with its reacting coordinates held where PET-MAD's path was highest, and with springs on any other bond within the adsorbate that was about to part.", "top_above_the_reactants_eV": {"rev-vdW-DF2": -0.02, "r²SCAN+rVV10": 0.0, "optB88-vdW": -0.04, "RPBE": -0.05, "range": "0.05 eV, of values near zero (0.04 eV without RPBE)"}, "top_above_the_free_molecule_eV": {"rev-vdW-DF2": -2.08, "r²SCAN+rVV10": -2.34, "optB88-vdW": -2.09, "RPBE": -0.62, "range": "1.72 eV, 96% of their mean size (0.26 eV without RPBE)", "signs": "agree"}, "reaction_energy_eV": {"rev-vdW-DF2": -0.47, "r²SCAN+rVV10": -0.59, "optB88-vdW": -0.36, "RPBE": -0.49, "range": "0.23 eV, 48% of their mean size (0.23 eV without RPBE)", "signs": "agree"}, "rates": {"about": "By transition-state theory, at kT/h over the highest in free energy of the top and the two sides, with no tunnelling, diffusion or count of equivalent paths. Where two fragments meet, a constant is per site, and is to be multiplied by both coverages. The adsorbate's atoms vibrate harmonically on a rigid slab, with imaginary modes and those under 50 cm⁻¹ raised to that, which understates the entropy of what is loosely bound.", "°C": [200, 300, 400], "forward": {"rev-vdW-DF2_zero_point_change_to_the_top_eV": -0.01, "rev-vdW-DF2_prefactor_over_the_top_at_300_°C_per_s": "1.7e+12", "log10_rate_constant_per_s": {"rev-vdW-DF2": [12.5, 12.5, 12.5], "r²SCAN+rVV10": [12.3, 12.3, 12.3], "optB88-vdW": [12.8, 12.7, 12.6], "RPBE": [12.8, 12.7, 12.6], "range": [0.5, 0.4, 0.3], "range_without_RPBE": [0.5, 0.4, 0.3]}}, "backward": {"rev-vdW-DF2_zero_point_change_to_the_top_eV": -0.03, "rev-vdW-DF2_prefactor_over_the_top_at_300_°C_per_s": "1.8e+12", "log10_rate_constant_per_s": {"rev-vdW-DF2": [7.8, 8.6, 9.2], "r²SCAN+rVV10": [6.2, 7.3, 8.1], "optB88-vdW": [9.1, 9.7, 10.1], "RPBE": [7.8, 8.6, 9.1], "range": [2.9, 2.4, 2.0], "range_without_RPBE": [2.9, 2.4, 2.0]}}, "from_the_gas": {"about": "Of an ideal gas that is trapped at every collision, and then either leaves or takes this step, on 15 sites a nm².", "collisions_per_site_and_s_at_10_Pa": [7600.0, 6900.0, 6300.0], "log10_chance_per_collision": {"rev-vdW-DF2": [0.0, 0.0, 0.0], "r²SCAN+rVV10": [0.0, 0.0, 0.0], "optB88-vdW": [0.0, 0.0, 0.0], "RPBE": [-0.7, -1.6, -2.3], "range": [0.7, 1.6, 2.3], "range_without_RPBE": [0.0, 0.0, 0.0]}}}, "in_rev-vdW-DF2": {"apart": {"Al(C2H5)3*": "Al to 1 Al and 2 Ir; C to 1 Ir", "Al(C2H5)2*": "Al to 2 Al and 2 Ir; C to 1 Ir", "C2H5*": "C to 1 Ir"}, "along_the_path": {"top": {"eV_against_the_top_on_the_structures_mesh": 0.0, "parting_Al1–C2_Å": 2.86, "bonded": "Al to 1 Al and 1 Ir; C to 1 Ir"}, "after": {"eV_against_the_top_on_the_structures_mesh": -0.31, "parting_Al1–C2_Å": 4.68, "bonded": "Al to 2 Al and 2 Ir; C to 1 Ir"}}, "at_the_top": {"bonds_to_the_slab_Å": {"Al1–Ir(s)": [2.47], "Al1–Al(s)": [3.06], "C2–Ir(s)": [2.2]}, "own_bonds_Å": {"C2–C5": 1.53, "Al1–C9": 1.99, "C9–C12": 1.54, "Al1–C16": 2.01, "C16–C19": 1.53}, "bader_charge_e": 0.41, "bader_charges_e": {"Al1": 2.12, "C2": -0.16, "C5": 0.01, "C9": -0.63, "C12": 0.02, "C16": -0.65, "C19": 0.02}, "work_function_eV": {"clean": 5.22, "with_it": 4.78}, "d_band_centre_of_the_bonded_atoms_when_clean_eV": -1.69, "largest_move_of_a_slab_atom_Å": 0.24, "wavenumbers_cm-1": "29 39 63 73 79 90 103 125 142 145 169 184 210 228 238 257 286 302 420 521 558 597 636 643 881 900 906 926 935 950 963 979 986 1148 1154 1163 1196 1208 1213 1352 1357 1361 1383 1390 1411 1427 1429 1436 1439 1444 1451 2866 2876 2881 2881 2901 2904 2915 2931 2934 2940 2942 2958 2970 2976 2988", "structure_Å": "Al1 0.00 0.00 2.19; C2 -1.31 -2.54 2.13; H3 -1.37 -1.61 2.72; H4 -2.31 -2.98 2.29; C5 -0.29 -3.48 2.78; H6 -0.39 -4.52 2.42; H7 -0.45 -3.52 3.88; H8 0.76 -3.18 2.61; C9 1.48 -0.60 3.38; H10 1.05 -1.14 4.25; H11 2.16 -1.31 2.88; C12 2.28 0.62 3.86; H13 1.64 1.32 4.44; H14 2.70 1.20 3.02; H15 3.12 0.34 4.51; C16 -1.56 0.78 3.19; H17 -2.54 0.53 2.74; H18 -1.55 0.25 4.16; C19 -1.49 2.30 3.43; H20 -2.28 2.64 4.12; H21 -1.63 2.86 2.49; H22 -0.52 2.61 3.85; Al(s) -2.04 0.44 -0.05; Ir(s) 0.58 0.47 -0.17; Ir(s) -1.19 -2.09 -0.01"}}, "notes": ["In optB88-vdW, RPBE the top lies below the reactants or the products, so the barrier is only the rise to the higher of those."], "doubts": ["Some of these results are doubtful; see the notes after them."], "notes_on_the_results": {"doubts": ["Al(C2H5)3* is 0.10 eV higher in rev-vdW-DF2 in the lowest pose found with no bond past the usual limit.", "On PET-MAD the molecule broke as it landed in 25 of 112 tries, so it probably also has a faster way to split than this one."]}, "run_times": ["a search for a fragment's poses with the learned potential PET-MAD (86 atoms): 1,029 s on 16 vCPUs (AMD EPYC).", "a search for a step's saddles with the learned potential PET-MAD (86 atoms): 466 s on 16 vCPUs (AMD EPYC).", "rev-vdW-DF2 search for a saddle and its ends in our DFT code, with the learned potential PET-MAD choosing the steps, 2 runs (86 atoms): 106 to 3,415 s each on 16 vCPUs (AMD EPYC, Intel Xeon).", "rev-vdW-DF2 relaxation of a slab in our DFT code (64 atoms): 18 s on 16 vCPUs (AMD EPYC).", "rev-vdW-DF2 single point on a slab in our DFT code, with a search for lower electronic states, 3 runs (64 to 86 atoms): 13 to 184 s each on 16 vCPUs (AMD EPYC).", "r²SCAN+rVV10 single point on a slab in our DFT code, with a search for lower electronic states, 2 runs (64 to 86 atoms): 79 to 115 s each on 16 vCPUs (AMD EPYC).", "optB88-vdW single point on a slab in our DFT code, with a search for lower electronic states, 2 runs (64 to 86 atoms): 30 to 49 s each on 16 vCPUs (AMD EPYC).", "RPBE single point on a slab in our DFT code, with a search for lower electronic states, 2 runs (64 to 86 atoms): 19 to 32 s each on 16 vCPUs (AMD EPYC).", "searches for saddles and their ends with a learned potential, and not DFT (86 atoms): 20 s on one shared H100.", "rev-vdW-DF2 force constants of an adsorbate by finite differences in our DFT code, 4 runs (86 atoms): 326 to 1,235 s each on 16 vCPUs (AMD EPYC, Intel Xeon)."]}